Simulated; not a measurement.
{"material": "RhGe on GaN(10-10)", "family": "contacts to nitride semiconductors", "design": {"semiconductor": "GaN", "face": "(10-10)", "contact": "RhGe"}, "name": "RhGe on GaN(10-10)", "semiconductor": "GaN", "semiconductor_face": "(10-10)", "contact": "RhGe", "contact_structure": "MnP type", "contact_space_group": "Pnma", "spin": "none, so any magnetic order is left out", "terminating_element": null, "segregated_element": null, "method": "Periodic cells of alternating semiconductor and contact, each with two interfaces and its own orientation of the contact, which takes the strain. The learned potential PET-MAD chose each cell's endings and arrangement. Our DFT code then relaxed all but the semiconductor's middle in r²SCAN (PAW, 480 eV). A barrier joins r²SCAN's Fermi level to the bulk's HSE06 band edges through the electrostatic potential in that middle, with spin–orbit coupling in the valence edge. It and the interface energy are means of the cell's two interfaces. The interface energy is against the bulk semiconductor and the strained contact, whose strain energy is the learned potential's, at the chemical potentials given, which are in the middle of any range that is left free, and against the pure element for any added atoms. That with no reservoir has each cell at the potentials that favour it least, of those that the two crystals allow. A relaxation has settled once its forces are under 0.12 eV/Å and the next step promises under 0.03 eV, or once they are under 0.35 eV/Å and two steps have gained under 0.03 eV.", "check_against_measurements": {"summary": "This method failed its comparison with measurements on such contacts. Against published electron barriers of 13 contacts on GaN and AlN, it was 1.16 eV off (root mean square), though studies of n-type and p-type layers differ by more than that among themselves. Within one study, the difference between two contacts was 1.00 eV off, which is worse than the 0.42 eV of predicting none. AlGaN₂, BN, most compounds and interface energies are unchecked. That comparison came before the search was made to favour stoichiometric faces, and a rerun of most of its cases was still worse than predicting none. The calculated gaps of GaN and AlN are 3.15 and 5.61 eV, against a measured 3.43 (Liu et al., MRS Proceedings) and 6.02 (Physical Review B 82, 075208, 2010). So these values are this method's, and aren't known to be a real contact's.", "properties": {}}, "notes": ["with one cell, the barrier is that of the arrangement found, and another search could give a different one", "every interface is clean and at 0 K; the search lets the outer 3 to 4 Å of each crystal mix, which for a reactive metal can take up most or all of the contact, as that may be only 11 Å thick", "the search is short and can miss the lowest arrangement, and the barriers have no image lowering or band bending", "the k-mesh is shifted to leave out the zone's centre, so states at a band's very edge aren't sampled; a negative barrier means that the Fermi level lies in the band, and its size is rough", "VASP supplied the band edges' small steps from the k-mesh to the true extrema, and the spin–orbit shift", "in choosing the cells, any more or less N than a stoichiometric face has was priced at whichever end of the semiconductor's range of chemical potentials favours it least"], "caution": "Some of these results are doubtful; see the notes after them.", "electron_barrier_eV": 0.77, "hole_barrier_eV": 2.39, "hse06_band_gap_eV": 3.15, "interface_energy_J_per_m2": 1.82, "interface_energy_with_no_reservoir_J_per_m2": 2.23, "values_are": "means over the cells", "cells_without_a_result": 0, "barrier_standard_error_eV": 0.27, "barrier_standard_error_is": "from the 0.27 eV by which such a contact's cells usually scatter", "chemical_potentials_against_the_elements_eV": {"Ga": -0.65, "N": -0.65, "Rh": -0.56, "Ge": -0.56}, "cells": [{"contact_face": "(100)", "contact_strains_percent": [4.2, -0.8], "area_angstrom2": 66.2, "formula": "Ga64Ge36N64Rh30", "electron_barrier_eV": 0.77, "hole_barrier_eV": 2.39, "interface_energy_J_per_m2": 1.82, "k_mesh": [4, 4, 1], "largest_force_eV_per_angstrom": 0.108, "relaxation_settled": true, "thickest_mixed_layer_angstrom": 0.0, "contact_atoms": 66, "contact_atoms_over_3.6_angstrom_from_the_semiconductors": 50, "structure_from_the_learned_potential": {"lattice_angstrom": [[6.377, 0.0, 0.0], [0.0, 10.388, 0.0], [-0.74, 0.878, 38.151]], "species": ["Ge", "Ge", "Ge", "Rh", "Rh", "Rh", "Rh", "Rh", "Rh", "Ge", "Ge", "Ge", "Ge", "Ge", "Ge", "Ga", "N", "Ga", "N", "Ga", "Ga", "N", "N", "N", "N", "Ga", "Ga", "N", "Ga", "N", "Ga", "N", "Ga", "N", "Ga", "N", "Ga", "Ga", "N", "N", "N", "N", "N", "Ga", "Ga", "Ga", "Ga", "Ga", "N", "Ga", "N", "Ga", "N", "Ga", "N", "Ga", "N", "Ga", "N", "Ga", "N", "Ga", "N", "Ga", "N", "Ga", "N", "Ga", "N", "Ga", "N", "Ga", "N", "Ga", "N", "Ga", "N", "Ga", "N", "Ga", "N", "Ga", "N", "Ga", "N", "Ga", "N", "Ga", "N", "Ga", "N", "Ga", "N", "Ga", "N", "Ga", "N", "Ga", "N", "Ga", "N", "Ga", "N", "Ga", "N", "Ga", "N", "Ga", "N", "Ga", "N", "Ga", "Ga", "Ga", "Ga", "N", "N", "N", "N", "N", "Ga", "Ga", "N", "Ga", "Ga", "N", "N", "Ga", "N", "Ga", "N", "Ga", "Ga", "N", "N", "N", "N", "Ga", "Ga", "N", "Ga", "N", "Ga", "Ge", "Ge", "Ge", "Ge", "Ge", "Ge", "Rh", "Rh", "Rh", "Rh", "Rh", "Rh", "Ge", "Ge", "Ge", "Ge", "Ge", "Ge", "Rh", "Rh", "Rh", "Rh", "Rh", "Rh", "Ge", "Ge", "Ge", "Ge", "Ge", "Ge", "Rh", "Rh", "Rh", "Rh", "Rh", "Rh", "Ge", "Ge", "Ge", "Ge", "Ge", "Ge", "Rh", "Rh", "Rh", "Rh", "Rh", "Rh", "Ge", "Ge", "Ge"], "cartesian_positions_angstrom": [[2.576, 5.504, -14.876], [2.432, 2.003, -14.577], [2.455, 9.08, -14.537], [3.747, 7.183, -13.519], [0.121, 8.884, -13.507], [3.785, 3.804, -13.521], [0.097, 2.256, -13.476], [3.971, 0.395, -13.128], [1.227, 5.53, -12.776], [1.452, 0.378, -12.514], [5.212, 5.538, -12.419], [1.738, 3.308, -12.05], [1.656, 7.733, -12.004], [4.72, 8.655, -11.97], [4.754, 2.412, -11.827], [1.548, 5.282, -10.208], [1.63, 8.362, -10.159], [1.574, 10.364, -10.137], [1.631, 3.259, -10.123], [4.715, 0.116, -10.101], [4.785, 5.163, -10.086], [4.787, 8.514, -10.084], [4.796, 3.152, -10.06], [3.172, 5.818, -9.226], [6.362, 0.63, -9.209], [0.003, 7.778, -9.208], [3.209, 7.764, -9.195], [3.126, 0.639, -9.165], [0.051, 2.578, -9.185], [6.373, 5.834, -9.16], [3.164, 2.586, -9.15], [0.005, 8.427, -7.382], [3.178, 5.192, -7.352], [3.19, 8.417, -7.374], [6.366, 10.378, -7.344], [0.014, 3.229, -7.365], [0.01, 5.187, -7.331], [3.176, 10.371, -7.327], [3.186, 3.238, -7.346], [4.775, 0.636, -6.443], [4.779, 5.827, -6.448], [1.582, 0.634, -6.438], [1.597, 5.834, -6.432], [1.594, 7.786, -6.435], [4.788, 7.783, -6.437], [4.789, 2.594, -6.434], [1.596, 2.591, -6.417], [4.783, 0.0, -4.589], [4.784, 8.431, -4.612], [4.782, 5.195, -4.592], [4.784, 3.237, -4.608], [1.592, -0.002, -4.586], [1.594, 8.432, -4.61], [1.596, 5.195, -4.585], [1.594, 3.239, -4.6], [3.188, 7.792, -3.682], [3.188, 5.836, -3.682], [3.188, 2.599, -3.682], [3.188, 0.642, -3.682], [6.377, 7.792, -3.682], [6.377, 5.836, -3.682], [6.377, 2.599, -3.682], [6.377, 0.642, -3.682], [6.377, 0.002, -1.841], [6.377, 8.433, -1.841], [6.377, 5.196, -1.841], [6.377, 3.239, -1.841], [3.188, 0.002, -1.841], [3.188, 8.433, -1.841], [3.188, 5.196, -1.841], [3.188, 3.239, -1.841], [4.783, 7.792, -0.92], [4.783, 5.836, -0.92], [4.783, 2.599, -0.92], [4.783, 0.642, -0.92], [1.594, 7.792, -0.92], [1.594, 5.836, -0.92], [1.594, 2.599, -0.92], [1.594, 0.642, -0.92], [1.594, 0.002, 0.92], [1.594, 8.433, 0.92], [1.594, 5.196, 0.92], [1.594, 3.239, 0.92], [4.783, 0.002, 0.92], [4.783, 8.433, 0.92], [4.783, 5.196, 0.92], [4.783, 3.239, 0.92], [6.377, 7.792, 1.841], [6.377, 5.836, 1.841], [6.377, 2.599, 1.841], [6.377, 0.642, 1.841], [3.188, 7.792, 1.841], [3.188, 5.836, 1.841], [3.188, 2.599, 1.841], [3.188, 0.642, 1.841], [3.188, 0.002, 3.682], [3.188, 8.433, 3.682], [3.188, 5.196, 3.682], [3.188, 3.239, 3.682], [6.377, 0.002, 3.682], [6.377, 8.433, 3.682], [6.377, 5.196, 3.682], [6.377, 3.239, 3.682], [1.593, 7.795, 4.586], [1.594, 5.838, 4.598], [1.597, 2.597, 4.586], [1.594, 0.642, 4.61], [4.784, 7.794, 4.593], [4.78, 5.837, 4.606], [4.783, 2.599, 4.59], [4.781, 0.642, 4.612], [1.593, 5.195, 6.416], [4.776, 5.198, 6.432], [4.778, 10.387, 6.439], [1.594, 10.389, 6.437], [1.591, 8.438, 6.433], [1.606, 3.238, 6.437], [4.786, 8.432, 6.447], [4.79, 3.24, 6.443], [6.378, 5.844, 7.344], [3.18, 7.794, 7.332], [0.013, 2.588, 7.326], [3.174, 5.835, 7.363], [3.199, 2.596, 7.343], [0.011, 7.799, 7.352], [6.375, 0.634, 7.376], [3.183, 0.644, 7.383], [0.024, 5.194, 9.148], [3.194, 8.444, 9.162], [3.136, 5.187, 9.182], [0.061, 3.247, 9.164], [6.358, 10.375, 9.199], [3.187, 10.388, 9.211], [3.2, 3.24, 9.206], [0.016, 8.429, 9.225], [4.769, 5.762, 10.057], [4.78, 0.74, 10.087], [4.781, 7.772, 10.086], [4.847, 2.727, 10.095], [1.556, 5.87, 10.118], [1.614, 2.586, 10.135], [1.561, 0.584, 10.166], [1.64, 7.892, 10.206], [4.805, 5.012, 11.819], [4.846, 0.881, 11.975], [1.543, 10.34, 12.012], [1.445, 5.908, 12.041], [4.354, 8.13, 12.424], [1.736, 3.001, 12.512], [1.96, 8.125, 12.772], [5.599, 3.015, 13.145], [3.091, 4.875, 13.476], [5.777, 6.385, 13.528], [3.068, 1.128, 13.507], [5.819, 9.782, 13.508], [0.732, 1.304, 14.53], [0.771, 4.617, 14.598], [0.619, 8.095, 14.869], [3.982, 9.88, 15.265], [3.931, 2.98, 15.071], [3.995, 6.405, 15.293], [6.329, 10.0, 16.288], [6.272, 2.945, 16.187], [6.334, 6.276, 16.359], [2.518, 1.276, 16.284], [2.536, 4.641, 16.298], [2.587, 8.144, 16.231], [4.814, 1.252, 17.344], [4.835, 4.624, 17.4], [4.969, 8.153, 17.382], [1.718, 9.906, 17.991], [1.647, 2.935, 17.968], [1.736, 6.399, 18.051], [5.739, 9.952, 19.05], [5.716, 2.891, 19.039], [5.7, 6.399, 19.113], [3.115, 1.248, 19.108], [3.088, 4.6, 19.092], [3.126, 8.191, 19.057], [0.815, 1.218, 20.185], [0.714, 4.652, 20.14], [0.725, 8.173, 20.127], [4.006, 9.924, 20.77], [4.01, 2.897, 20.792], [3.848, 6.409, 20.766], [6.307, 9.932, 21.864], [6.303, 2.894, 21.858], [6.24, 6.428, 21.928], [2.561, 1.214, 21.97], [2.496, 4.54, 21.823], [2.496, 8.276, 21.833], [4.895, 1.231, 23.088], [4.846, 4.682, 22.871], [4.83, 8.164, 22.866]]}, "structure_relaxed_in_r2scan": {"lattice_angstrom": [[6.377, 0.0, 0.0], [0.0, 10.388, 0.0], [-0.72, 0.879, 38.148]], "species": ["Ge", "Ge", "Ge", "Rh", "Rh", "Rh", "Rh", "Rh", "Rh", "Ge", "Ge", "Ge", "Ge", "Ge", "Ge", "Ga", "N", "Ga", "N", "Ga", "Ga", "N", "N", "N", "N", "Ga", "Ga", "N", "Ga", "N", "Ga", "N", "Ga", "N", "Ga", "N", "Ga", "Ga", "N", "N", "N", "N", "N", "Ga", "Ga", "Ga", "Ga", "Ga", "N", "Ga", "N", "Ga", "N", "Ga", "N", "Ga", "N", "Ga", "N", "Ga", "N", "Ga", "N", "Ga", "N", "Ga", "N", "Ga", "N", "Ga", "N", "Ga", "N", "Ga", "N", "Ga", "N", "Ga", "N", "Ga", "N", "Ga", "N", "Ga", "N", "Ga", "N", "Ga", "N", "Ga", "N", "Ga", "N", "Ga", "N", "Ga", "N", "Ga", "N", "Ga", "N", "Ga", "N", "Ga", "N", "Ga", "N", "Ga", "N", "Ga", "N", "Ga", "Ga", "Ga", "Ga", "N", "N", "N", "N", "N", "Ga", "Ga", "N", "Ga", "Ga", "N", "N", "Ga", "N", "Ga", "N", "Ga", "Ga", "N", "N", "N", "N", "Ga", "Ga", "N", "Ga", "N", "Ga", "Ge", "Ge", "Ge", "Ge", "Ge", "Ge", "Rh", "Rh", "Rh", "Rh", "Rh", "Rh", "Ge", "Ge", "Ge", "Ge", "Ge", "Ge", "Rh", "Rh", "Rh", "Rh", "Rh", "Rh", "Ge", "Ge", "Ge", "Ge", "Ge", "Ge", "Rh", "Rh", "Rh", "Rh", "Rh", "Rh", "Ge", "Ge", "Ge", "Ge", "Ge", "Ge", "Rh", "Rh", "Rh", "Rh", "Rh", "Rh", "Ge", "Ge", "Ge"], "cartesian_positions_angstrom": [[2.561, 5.51, -14.921], [2.441, 2.012, -14.562], [2.455, 9.049, -14.554], [3.741, 7.153, -13.534], [0.169, 8.858, -13.512], [3.776, 3.85, -13.534], [0.128, 2.242, -13.479], [4.049, 0.398, -12.988], [1.225, 5.545, -12.784], [1.495, 0.373, -12.51], [5.208, 5.544, -12.399], [1.729, 3.332, -12.041], [1.678, 7.727, -11.976], [4.728, 8.625, -11.981], [4.756, 2.462, -11.844], [1.549, 5.3, -10.205], [1.631, 8.376, -10.138], [1.562, 10.381, -10.141], [1.627, 3.285, -10.11], [4.692, 0.133, -10.165], [4.787, 5.193, -10.097], [4.792, 8.518, -10.077], [4.793, 3.17, -10.058], [3.172, 5.834, -9.21], [6.338, 0.641, -9.221], [0.001, 7.787, -9.209], [3.217, 7.778, -9.193], [3.122, 0.648, -9.163], [0.045, 2.586, -9.196], [6.378, 5.844, -9.146], [3.166, 2.595, -9.16], [0.006, 8.434, -7.374], [3.177, 5.198, -7.36], [3.192, 8.425, -7.361], [6.357, 10.386, -7.368], [0.013, 3.233, -7.361], [0.011, 5.191, -7.337], [3.175, 10.378, -7.342], [3.186, 3.244, -7.342], [4.773, 0.64, -6.44], [4.779, 5.831, -6.442], [1.576, 0.636, -6.441], [1.598, 5.837, -6.423], [1.594, 7.788, -6.439], [4.789, 7.786, -6.441], [4.788, 2.596, -6.44], [1.594, 2.592, -6.425], [4.783, 0.001, -4.597], [4.784, 8.432, -4.606], [4.781, 5.195, -4.598], [4.784, 3.238, -4.604], [1.591, -0.0, -4.597], [1.594, 8.433, -4.604], [1.596, 5.195, -4.59], [1.594, 3.239, -4.596], [3.188, 7.792, -3.682], [3.188, 5.836, -3.682], [3.188, 2.599, -3.682], [3.188, 0.642, -3.682], [6.377, 7.792, -3.682], [6.377, 5.836, -3.682], [6.377, 2.599, -3.682], [6.377, 0.642, -3.682], [6.377, 0.002, -1.841], [6.377, 8.433, -1.841], [6.377, 5.196, -1.841], [6.377, 3.239, -1.841], [3.188, 0.002, -1.841], [3.188, 8.433, -1.841], [3.188, 5.196, -1.841], [3.188, 3.239, -1.841], [4.783, 7.792, -0.92], [4.783, 5.836, -0.92], [4.783, 2.599, -0.92], [4.783, 0.642, -0.92], [1.594, 7.792, -0.92], [1.594, 5.836, -0.92], [1.594, 2.599, -0.92], [1.594, 0.642, -0.92], [1.594, 0.002, 0.92], [1.594, 8.433, 0.92], [1.594, 5.196, 0.92], [1.594, 3.239, 0.92], [4.783, 0.002, 0.92], [4.783, 8.433, 0.92], [4.783, 5.196, 0.92], [4.783, 3.239, 0.92], [6.377, 7.792, 1.841], [6.377, 5.836, 1.841], [6.377, 2.599, 1.841], [6.377, 0.642, 1.841], [3.188, 7.792, 1.841], [3.188, 5.836, 1.841], [3.188, 2.599, 1.841], [3.188, 0.642, 1.841], [3.188, 0.002, 3.682], [3.188, 8.433, 3.682], [3.188, 5.196, 3.682], [3.188, 3.239, 3.682], [6.377, 0.002, 3.682], [6.377, 8.433, 3.682], [6.377, 5.196, 3.682], [6.377, 3.239, 3.682], [1.592, 7.793, 4.591], [1.594, 5.837, 4.595], [1.598, 2.598, 4.597], [1.594, 0.643, 4.604], [4.784, 7.793, 4.599], [4.781, 5.837, 4.603], [4.782, 2.599, 4.597], [4.781, 0.642, 4.606], [1.593, 5.193, 6.425], [4.776, 5.197, 6.44], [4.776, 10.386, 6.442], [1.593, 10.389, 6.44], [1.589, 8.438, 6.423], [1.611, 3.237, 6.441], [4.785, 8.432, 6.442], [4.792, 3.241, 6.44], [6.378, 5.845, 7.341], [3.176, 7.793, 7.337], [0.012, 2.591, 7.342], [3.174, 5.834, 7.361], [3.208, 2.6, 7.368], [0.01, 7.8, 7.36], [6.372, 0.638, 7.362], [3.182, 0.648, 7.375], [0.02, 5.198, 9.158], [3.186, 8.449, 9.147], [3.142, 5.19, 9.197], [0.066, 3.252, 9.162], [6.347, 10.382, 9.196], [3.185, 10.391, 9.211], [3.226, 3.245, 9.221], [0.014, 8.438, 9.21], [4.772, 5.774, 10.058], [4.772, 0.735, 10.08], [4.777, 7.797, 10.097], [4.872, 2.738, 10.164], [1.559, 5.888, 10.108], [1.626, 2.598, 10.142], [1.556, 0.593, 10.141], [1.638, 7.904, 10.205], [4.81, 5.069, 11.844], [4.832, 0.848, 11.985], [1.512, 10.333, 11.982], [1.454, 5.933, 12.038], [4.352, 8.146, 12.4], [1.688, 2.991, 12.51], [1.957, 8.145, 12.78], [5.516, 3.008, 12.994], [3.06, 4.858, 13.479], [5.789, 6.454, 13.541], [3.015, 1.093, 13.513], [5.815, 9.754, 13.531], [0.719, 1.28, 14.536], [0.752, 4.634, 14.586], [0.627, 8.113, 14.919], [3.961, 9.865, 15.284], [3.936, 2.966, 15.072], [3.995, 6.385, 15.311], [6.333, 10.029, 16.292], [6.275, 2.946, 16.148], [6.336, 6.251, 16.348], [2.509, 1.292, 16.287], [2.525, 4.623, 16.297], [2.59, 8.11, 16.263], [4.796, 1.267, 17.315], [4.825, 4.612, 17.388], [4.979, 8.156, 17.362], [1.728, 9.914, 18.014], [1.622, 2.939, 17.969], [1.733, 6.382, 18.071], [5.736, 9.972, 19.038], [5.712, 2.866, 19.03], [5.695, 6.398, 19.099], [3.13, 1.282, 19.118], [3.105, 4.572, 19.106], [3.142, 8.18, 19.065], [0.844, 1.218, 20.18], [0.722, 4.641, 20.122], [0.743, 8.179, 20.094], [4.024, 9.938, 20.773], [4.042, 2.888, 20.826], [3.854, 6.398, 20.786], [6.327, 9.935, 21.854], [6.323, 2.869, 21.863], [6.248, 6.453, 21.895], [2.567, 1.21, 22.004], [2.501, 4.509, 21.836], [2.512, 8.294, 21.827], [4.905, 1.214, 23.083], [4.882, 4.687, 22.854], [4.841, 8.172, 22.848]]}}], "notes_on_the_results": {"notes": ["the search could add or remove atoms at the chemical potentials given, as if from a reservoir, and the interface energy includes what that gained; had the two crystals been their only source, with pure elements left over, the same cells would give 2.23 J/m², or less if those elements reacted in turn", "the learned potential has this contact's own cell up to 4% from r²SCAN's, so its choice of cells, and the strain energy that the interface energy rests on, are less sure"]}, "run_times": ["structure search with the learned potential PET-MAD (194 atoms): 1,085 s on 16 vCPUs (AMD EPYC).", "r²SCAN relaxation in our DFT code (194 atoms): 542 s on 16 vCPUs (Intel Xeon).", "r²SCAN single point in our DFT code (194 atoms): 436 s on 60 vCPUs (AMD EPYC)."]}